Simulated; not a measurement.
{"formula": "RbBr", "space_group": "Fm-3m", "property": "the thermal expansion, the Grüneisen parameter, and the volume and bulk modulus when warm", "method": {"name": "quasi-harmonic phonons, starting from the crystal as relaxed in r²SCAN+rVV10", "program": "The DFT code; the learned potential PET-OMAD; the learned potential PET-MAD; the learned potential PET-OMat", "settings": {"functional": "PBEsol", "axes": false}, "run_in": "PBEsol", "by_quantity": ["bulk modulus: PBEsol, Reuss's bound at 300 K, on the crystal relaxed again in that", "Grüneisen parameter, linear thermal expansion: PBEsol, quasi-harmonic to first order, at 300 K, on the crystal relaxed again in that", "heat capacity: PBEsol, quasi-harmonic to first order, at constant pressure, with the electrons' part, if any, at 300 K, on the crystal relaxed again in that"], "in_general": "Phonons at a few wavevectors are calculated with the crystal pulled and pushed, after relaxing it in the chosen functional. Grüneisen's relation gives the expansion, at the volume of 0 K. Further anharmonicity and magnetic disorder are left out. For 50 simple crystals at 300 K, PBEsol and r²SCAN were typically 5–10% off measurement, and one time in ten a quarter off (Adachi, 2009; Corruccini and Gniewek, 1961; others). The DFT code gives the forces and stresses. Our own scripts take the compliance and the phonons by finite differences, and sum over the modes. Learned potentials, on structures that they relaxed, usually guide the choice of wavevectors and swelling.", "caveats": ["Learned potentials only chose its wavevectors and screened its stability.", "Here the full approximation takes each frequency as a straight line in the strain. In our test on seven cubic crystals, a fifth to a third of its rise over the first-order value came from that simplification.", "This first-order formula was chosen here over the full quasi-harmonic one because it matched measured expansions better, and this crystal may have been among those compared."]}, "caution": "Some of these results are doubtful; see the notes after them.", "structure": {"cell": {"a": 6.847}, "sites": [["Rb", "4a", 0, 0, 0], ["Br", "4b", 0.5, 0.5, 0.5]], "relaxed_in": "r²SCAN+rVV10", "starting_structure": "a measured one from the Crystallography Open Database"}, "values": {"mean_linear_thermal_expansion_at_300_K_by_PBEsol_in_10⁻⁶/K": 40.0, "mean_linear_thermal_expansion_from_300_to_1000_K_by_PBEsol_in_10⁻⁶/K": null, "mean_Grüneisen_parameter_at_300_K_by_PBEsol": 1.59, "thermal_pressure_coefficient_at_300_K_by_PBEsol_in_MPa/K": 1.62, "Reuss_bulk_modulus_at_300_K_by_PBEsol_in_GPa": "11.7 (and 13.9 at 0 K without vibrations)", "heat_capacity_at_constant_pressure_at_300_K_by_PBEsol_in_J/(K·mol_of_atoms)": 26.1, "volume_at_300_K_with_vibrations_by_PBEsol_in_Å³_per_atom": "41.58 (and 40.08 without them)", "mean_linear_thermal_expansion_at_300_K_in_the_full_quasi-harmonic_approximation_by_PBEsol_in_10⁻⁶/K": null, "share_of_the_positive_part_of_the_expansion_at_300_K_that_modes_with_a_negative_Grüneisen_parameter_cancel_by_PBEsol_in_%": 5}, "notes_on_the_results": {"notes": ["Thermal expansion, quasi-harmonic to first order, in the DFT code with PBEsol, after relaxing the crystal again in that method, to 40.08 Å³ per atom. The phonons are frozen waves at 12 special wavevectors, in supercells of up to 12 atoms, with the crystal pulled and pushed by up to 0.8%. The wavevectors were chosen by the learned potentials PET-OMAD and PET-MAD, which give 39.8 and 31.1 × 10⁻⁶/K for the mean coefficient, on structures that the potentials relaxed and DFT didn't. In our tests such a set typically missed a denser one's mean coefficient by 1%, and one time in ten by 4%.", "At 300 K the mean linear coefficient is 40.0 × 10⁻⁶/K. The mean coefficient is 36.5 at 100 K, 39.4 at 200 K and 40.2 at 400 K. By 500 K its mean length has changed by over 1.7%, beyond which this first-order theory isn't trusted. At face value, and if the crystal stays solid, it gives 40.3 at 500 K, 40.4 at 700 K, 40.4 at 1000 K, 40.4 at 1300 K and an average of 40.3 from 300 to 1000 K, which isn't counted as a result. The modes and the stiffness are kept as at 0 K, so a real crystal's coefficient usually rises further when hot.", "At 300 K the coefficient is the mean Grüneisen parameter, 1.59, times the heat capacity, 1.02 J/(K cm³), over three times the bulk modulus, 13.5 GPa by Reuss's bound, all at the volume that zero-point motion gives at 0 K. The first two multiply to the thermal pressure coefficient, by which the pressure rises at fixed volume: 1.62 MPa/K. The full quasi-harmonic approximation, which lets the crystal soften as it swells, gives 58.0 × 10⁻⁶/K, which differs by over 15%, and so isn't counted as a result. In our test on alkali halides it was, in PBEsol, 30 to 60% above measurement, and in r²SCAN 10 to 25%, while the first-order value was within 10% in both. Here the full approximation takes each frequency as a straight line in the strain. In our test on seven cubic crystals, a fifth to a third of its rise over the first-order value came from that simplification.", "The lowest third of the modes, at 43 cm⁻¹ on average and with 53% of their kinetic energy on Rb, have a Grüneisen parameter of 0.57, and add 4.8 × 10⁻⁶/K to the mean coefficient. For the middle third (71 cm⁻¹, 55% on Br) those are 2.01 and 16.8, and for the highest (89 cm⁻¹, 51% on Rb) 2.22 and 18.4. In our test, a finer set of wavevectors typically moved such a parameter by under 0.1, but by up to 0.4, and a frequency by up to 6%. Modes with a negative Grüneisen parameter cancel 5% of what the rest adds.", "Zero-point motion changes the static crystal's volume by +0.66%, and warming to 300 K by a further +3.06%, which makes 41.58 Å³ per atom. That takes the bulk modulus from the static crystal's 13.9 GPa to 11.7. The heat capacity at 300 K is 24.7 J/(K·mol of atoms) at constant volume, and 26.1 at constant pressure.", "The calculated modes' frequencies follow, in cm⁻¹ at the volume of 0 K, with each one's Grüneisen parameter under an even pressure in brackets. At q = (1/6, 1/6, 1/6), which stands for 3.7% of the zone: 2 × 24 (2.26), 33 (1.39), 2 × 82 (2.53), 118 (1.30). At L, which stands for 1.9% of the zone: 2 × 61 (2.41), 2 × 66 (2.35), 85 (1.33), 92 (1.32). At q = (1/3, 0, 0), which stands for 3.7% of the zone: 2 × 17 (−1.22), 47 (2.64), 2 × 85 (2.60), 109 (1.16). At q = (1/2, 1/6, 1/6), which stands for 11.1% of the zone: 32 (0.73), 37 (0.79), 66 (2.49), 77 (2.19), 83 (2.62), 101 (1.35). At q = (2/3, 1/3, 1/3), which stands for 14.8% of the zone: 50 (1.68), 60 (1.51), 64 (1.51), 75 (2.63), 82 (2.14), 92 (1.65). At q = (1/2, 1/2, 1/6), which stands for 11.1% of the zone: 43 (0.34), 61 (2.56), 66 (2.24), 75 (1.85), 80 (2.40), 95 (1.45). At q = (1/3, 1/3, 0), which stands for 7.4% of the zone: 25 (−0.98), 44 (2.73), 54 (1.92), 75 (2.38), 85 (2.65), 108 (1.23). At q = (5/6, 1/6, 1/6), which stands for 11.1% of the zone: 37 (0.07), 45 (0.15), 61 (−0.06), 83 (2.72), 86 (2.79), 87 (2.43). At X, which stands for 1.9% of the zone: 2 × 32 (−1.39), 58 (−0.71), 2 × 86 (2.74), 88 (2.87). At q = (2/3, 1/3, 0), which stands for 14.8% of the zone: 37 (−0.95), 53 (1.77), 66 (1.45), 79 (2.59), 86 (2.73), 88 (1.53). At q = (5/6, 1/2, 1/6), which stands for 11.1% of the zone: 50 (0.11), 51 (0.27), 71 (1.83), 72 (1.95), 86 (2.58), 86 (2.60). At q = (1, 1/3, 0), which stands for 7.4% of the zone: 41 (−0.98), 53 (−0.74), 56 (1.38), 80 (2.35), 87 (2.77), 88 (2.84). Here q is in the reciprocal axes of the conventional cell.", "In DFT the crystal is stable at the wavevectors that were calculated, near the volume that zero-point motion gives it, and hasn't been tested elsewhere. It is stable throughout the zone in the learned potentials PET-OMAD, PET-MAD and PET-OMat, on structures that the potentials relaxed and DFT didn't. Left out are defects, melting and other changes of phase, and any anharmonicity beyond the modes' shift with strain."], "on_the_method": {"caveats": ["The wavevectors were chosen by the learned potentials PET-OMAD and PET-MAD, which give 39.8 and 31.1 × 10⁻⁶/K for the mean coefficient, on structures that the potentials relaxed and DFT didn't. In our tests such a set typically missed a denser one's mean coefficient by 1%, and one time in ten by 4%.", "The full quasi-harmonic approximation, which lets the crystal soften as it swells and here, as a simplification, takes each frequency as a straight line in the strain, gives 58.0 × 10⁻⁶/K, which differs by over 15%, and so isn't counted as a result. In our test on alkali halides it was, in PBEsol, 30 to 60% above measurement, and in r²SCAN 10 to 25%, while the first-order value was within 10% in both.", "For the middle third (71 cm⁻¹, 55% on Br) those are 2.01 and 16.8, and for the highest (89 cm⁻¹, 51% on Rb) 2.22 and 18.4. In our test, a finer set of wavevectors typically moved such a parameter by under 0.1, but by up to 0.4, and a frequency by up to 6%."]}}, "run_times": {"this_calculation": ["PBEsol single point, 45 runs: from 1 s (2 atoms, 5×5×5 k-mesh) to 11 s (12 atoms, 24 k-points, 528 eV cutoff) on 4 vCPUs (Intel Xeon), summing to 4.2 min.", "PBEsol relaxation, 2 runs (2 atoms): 2 s (5×5×5 k-mesh, 4 steps) and 2 s (8×8×8 k-mesh, 2 steps) on 4 vCPUs (Intel Xeon).", "The learned potential PET-OMAD, relaxation, and quasi-harmonic phonons in supercells (2-atom unit cell): 24 s on 4 vCPUs (AMD EPYC).", "The learned potential PET-MAD, relaxation, and quasi-harmonic phonons in supercells (2-atom unit cell): 30 s on 4 vCPUs (AMD EPYC).", "The learned potential PET-OMat, relaxation, and quasi-harmonic phonons in supercells (2-atom unit cell): 29 s on 4 vCPUs (AMD EPYC).", "Together these used 23 vCPU-minutes."]}}